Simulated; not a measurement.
{"film": "amorphous InGaZnO₄ (cooled at 3 K/ps)", "defect": "an oxygen vacancy", "method": "Plane-wave PAW DFT in VASP 6.6.1, with the potentials In_d, Ga_d_GW, Zn, O and H, at 450 eV, in a periodic amorphous cell of about 72 metal atoms, made self-consistent at the one k-point (¼, ¼, ¼). Each run begins with a rough one in PBEsol, which in a charged cell gives a BRMIX warning, as it starts from neutral atoms. Every run is a single point at a structure that r²SCAN relaxed in our DFT code, in a cell that a learned potential had quenched. A defect's structure is a minimum from a search about one site. It needn't be the lowest there, nor its charge the stable one. The cell has one defect for about 100 O, and a uniform background cancels any charge. Its O are matched to the perfect film's by the least movement, which also names any vacant site, and a distance from the defect is from the nearest of that site and its H. The O K edge is the absorption of X-rays by one O's 1s electron, in the dipole approximation, as the mean of three polarisations. The cell is made self-consistent, without spin, with a whole 1s electron or half of one taken from that O and from the cell, in the meta-GGA r²SCAN or LAK. With that density held, the empty levels are found at four special k-points. A line's energy is its level, plus the cost in total energy of the whole hole in the same functional, plus one constant for each method, which puts crystalline ZnO's highest peak at 537.6 eV, the median of seven published spectra, which span 1.1 eV. Lines are Gaussians, 1 eV wide at half height, and there are no vibrations or excitations of a second electron. Everything is for 528 to 548 eV. The edge is where the cross-section first reaches 0.25 Mb, the mean energy is weighted by it, and a peak is a maximum that stands out by 3% of the highest. An initial-state shift is the depth of r²SCAN's 1s level with no hole, less the mean in the perfect cell. For that, the levels of the half of the atoms that lie furthest from the defect are aligned with the perfect cell's. The O is the hydroxyl's, or at a vacancy the one within 4 Å whose level the vacancy changes most, up or down. It's compared with the O at the same site of the perfect film. A film's spectrum would be the mean over all its O. The initial-state shifts aren't corrected for the charged defect's periodic images or background. In, Ga and Zn count as bonded to O within 2.65, 2.35 and 2.5 Å, and to H within 2.45, 2.2 and 2.25, and H to O within 1.3.", "film's_making": "The film is modelled by 8 cubic, periodic and stoichiometric cells of 168 atoms, with no surface and no hydrogen of their own. A learned potential cooled each from a melt, at 3 K/ps from 1,900 to 700 K, at no pressure. r²SCAN relaxed the cells to zero pressure, though a cube keeps a shear stress of about 1 GPa, and aged them: it put a vacancy (neutral, and +2) or a proton at each O, or a hydride beside each metal atom, relaxed, undid that and relaxed again, and kept any form that was over 0.04 eV lower with no O–O or metal–metal bond. A wider search can still find lower ones. A sputtered or ALD film isn't made so, and its structure may differ.", "known_errors": "At three sites in r²SCAN with a whole hole, a 3×3×3 mesh in place of the four k-points changed the cross-section by 1% on average, and moved the edge and peaks by at most 0.1 eV, though a faint peak can come or go. No larger cell was tried, and no second code has repeated a spectrum.", "lab_check": "Six measured peaks of crystalline β-Ga₂O₃, In₂O₃ and Mg(OH)₂ were compared with our nearest ones. On the scale that we had fixed beforehand, from the highest peaks of ZnO and MgO, r²SCAN's with a whole hole were 1.0 eV off on average, or 30% of the peaks' spacing, which misses our bar of 15%. That matched different peaks of MgO, so after seeing the spectra we set the scale here on ZnO alone. On it the miss is 0.5 eV (15%) with a whole hole in either functional, which is no fresh test. Half a hole does as well on the oxides, but gives no separate first peak in the hydroxide. The heights weren't checked, and we found no measured spectrum of a film like these or of a defect.", "series": "O K edges: oxygen vacancies in amorphous InGaZnO₄ (cooled at 3 K/ps)", "cell": {"name": "cell 4, site 98", "atoms_with_no_defect": "In24 Ga24 Zn24 O96", "side_Å": 12.76, "film's_density_g/cm³": 5.88}, "charge": "+2", "metals_about_the_vacant_site_in_the_perfect_film": "In3", "atoms_within_4_Å_of_the_defect_or_described_below,_by_their_numbers_in_this_cell,_xyz_in_Å": "the vacant site: 0.00 0.00 0.00; O 105: 1.34 -0.69 1.67; In 1: 2.24 0.32 0.16; In 7: -1.48 2.08 0.27; O 97: -1.95 -1.12 1.34; O 82: -1.42 -1.29 -1.81; In 5: -0.21 -2.02 1.78; Ga 31: -2.53 -1.15 -0.37; O 94: -2.64 0.66 -0.81; O 161: -0.90 1.50 2.43; O 158: 2.00 1.69 -1.48; O 106: -0.91 2.13 -2.05; O 163: 2.43 -1.62 -1.10; Ga 42: -1.76 0.42 -2.55; O 80: 0.15 -3.23 -0.07; O 152: 2.17 2.12 1.43; O 91: 0.01 3.47 0.46; Ga 33: 0.82 2.23 2.68; Ga 41: 1.97 -3.26 -0.33; In 9: 0.90 1.74 -3.29; In 8: -0.58 -3.14 -2.35", "O": "atom 105", "is": "the most changed O within 4 Å", "neighbours_(and_how_many_O_each_metal_has)": "In at 2.02 Å (5 O), In at 2.05 Å (5 O), In at 2.17 Å (5 O)", "from_the_defect_Å": 2.24, "in_the_perfect_film": "In at 2.06 Å (6 O), In at 2.09 Å (5 O), In at 2.13 Å (6 O)", "moved_from_there_Å": 0.63, "initial-state_shift_in_r²SCAN_eV": 0.04, "of_which_the_change_from_the_perfect_film_eV": 0.76, "absorption_in_the_perfect_film": {"cross-section_in_Mb_at_every_0.5_eV_from_528_eV": {"r²SCAN, whole hole": "0.00 0.00 0.00 0.00 0.02 0.08 0.18 0.34 0.56 0.77 0.85 0.78 0.64 0.54 0.53 0.59 0.69 0.74 0.79 0.84 0.78 0.71 0.66 0.59 0.51 0.44 0.40 0.42 0.44 0.39 0.35 0.32 0.32 0.33 0.34 0.36 0.37 0.36 0.37 0.37 0.36", "r²SCAN, half a hole": "0.00 0.00 0.00 0.02 0.05 0.11 0.21 0.37 0.59 0.79 0.92 0.86 0.67 0.57 0.58 0.66 0.76 0.77 0.85 0.99 1.03 0.95 0.83 0.75 0.65 0.54 0.54 0.57 0.53 0.46 0.41 0.39 0.38 0.39 0.41 0.41 0.40 0.40 0.40 0.39 0.40", "LAK, whole hole": "0.00 0.00 0.00 0.01 0.03 0.08 0.19 0.34 0.56 0.74 0.82 0.76 0.64 0.56 0.53 0.57 0.67 0.71 0.75 0.80 0.76 0.69 0.62 0.54 0.48 0.42 0.39 0.42 0.44 0.40 0.35 0.33 0.32 0.33 0.34 0.36 0.36 0.36 0.37 0.36 0.36"}, "peaks_in_eV_(and_Mb)": {"r²SCAN, whole hole": "533.0 (0.85), 537.5 (0.84), 541.9 (0.44)", "r²SCAN, half a hole": "533.1 (0.93), 537.9 (1.03), 541.5 (0.57)", "LAK, whole hole": "533.0 (0.82), 537.5 (0.80), 541.9 (0.44)"}, "edge_eV": {"r²SCAN, whole hole": 531.24, "r²SCAN, half a hole": 531.14, "LAK, whole hole": 531.23}, "mean_energy_eV": {"r²SCAN, whole hole": 538.38, "r²SCAN, half a hole": 538.49, "LAK, whole hole": 538.39}}, "absorption_with_the_defect": {"cross-section_in_Mb_at_every_0.5_eV_from_528_eV": {"r²SCAN, whole hole": "0.00 0.00 0.00 0.00 0.02 0.09 0.20 0.40 0.64 0.83 0.85 0.69 0.58 0.56 0.58 0.65 0.68 0.71 0.70 0.68 0.71 0.71 0.67 0.61 0.52 0.45 0.42 0.40 0.39 0.39 0.38 0.38 0.35 0.32 0.31 0.32 0.33 0.34 0.33 0.34 0.37", "r²SCAN, half a hole": "0.00 0.00 0.00 0.01 0.05 0.13 0.25 0.41 0.64 0.84 0.86 0.78 0.66 0.60 0.66 0.75 0.83 0.88 0.82 0.77 0.79 0.85 0.87 0.77 0.65 0.60 0.55 0.51 0.50 0.47 0.47 0.44 0.39 0.37 0.36 0.37 0.38 0.37 0.36 0.39 0.41", "LAK, whole hole": "0.00 0.00 0.00 0.01 0.05 0.13 0.22 0.41 0.62 0.79 0.80 0.67 0.58 0.58 0.60 0.63 0.66 0.69 0.67 0.65 0.69 0.68 0.65 0.60 0.50 0.42 0.40 0.39 0.38 0.38 0.37 0.38 0.35 0.31 0.30 0.31 0.32 0.34 0.33 0.34 0.37"}, "peaks_in_eV_(and_Mb)": {"r²SCAN, whole hole": "532.8 (0.87), 536.6 (0.72), 538.2 (0.72)", "r²SCAN, half a hole": "532.8 (0.87), 536.5 (0.88), 538.8 (0.87)", "LAK, whole hole": "532.7 (0.82), 536.5 (0.70), 538.1 (0.70)"}, "edge_eV": {"r²SCAN, whole hole": 531.17, "r²SCAN, half a hole": 530.99, "LAK, whole hole": 531.1}, "mean_energy_eV": {"r²SCAN, whole hole": 538.27, "r²SCAN, half a hole": 538.39, "LAK, whole hole": 538.23}}, "change_from_the_perfect_film_eV": {"edge": {"r²SCAN, whole hole": -0.08, "r²SCAN, half a hole": -0.16, "LAK, whole hole": -0.13}, "mean energy": {"r²SCAN, whole hole": -0.11, "r²SCAN, half a hole": -0.09, "LAK, whole hole": -0.16}}, "run_times": ["r²SCAN ground state, with core levels and field gradients, in VASP, 2 runs (167 to 168 atoms): 423 to 926 s each on 16 vCPUs (AMD EPYC, Intel Xeon).", "r²SCAN single point with a core hole, and its absorption at that density, in VASP, 2 runs (167 to 168 atoms): 2,344 to 2,762 s each on 16 vCPUs (AMD EPYC, Intel Xeon).", "r²SCAN single point with half a core hole, and its absorption at that density, in VASP, 2 runs (167 to 168 atoms): 2,064 to 2,295 s each on 16 vCPUs (AMD EPYC, Intel Xeon).", "LAK single point with a core hole, and its absorption at that density, in VASP, 2 runs (167 to 168 atoms): 1,888 to 2,243 s each on 16 vCPUs (AMD EPYC, Intel Xeon).", "LAK ground state, with core levels and field gradients, in VASP, 2 runs (167 to 168 atoms): 609 to 904 s each on 16 vCPUs (AMD EPYC, Intel Xeon)."]}